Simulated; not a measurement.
{"formula": "CoNi2GeH", "space_group": "P4/mmm", "property": "relaxed structure and formation energy", "method": {"name": "r²SCAN", "program": "dft", "known_error": "On magnetic metals in our tests, it missed measured formation enthalpies by 0.08 eV per atom and volumes by 2% on average. Its competing phases and elements may have used any of our builds. Put on one zero, their energies agreed within 0.13 meV per atom in nine of ten, but about one magnetic run in fifty ended in another state."}, "notes": ["A learned potential took the relaxation's first steps, and DFT finished it. No distortion of lower symmetry was looked for, except any that an order of spins or orbitals brings, so the crystal may be unstable against one.", "The hull is built from a list of measured and predicted phases of these elements, in the same method. Most of those were relaxed by a learned potential and then loosely by DFT, which in a few left the potential's cell as it was.", "In our tests the cohesive energies of 22 transition metals missed by 0.4 eV per atom on average, and a compound carries its elements' errors in proportion.", "The states at the Fermi level are averaged over about 0.1 eV.", "The formation energy leaves out zero-point energy, which matters with so much hydrogen.", "Our list of phases has no other structure of this formula, so none was compared.", "r²SCAN can give a metal moments that are too large, or that the real one lacks, and can choose the wrong order.", "r²SCAN puts the magnetic metals Cr, Fe and Co too low in energy beside many of their compounds, so this crystal's energy above the hull may be too high."], "structure": {"cell": {"a": 3.555, "c": 3.66}, "sites": [["Co", "1a", 0, 0, 0], ["Ni", "2e", 0, 0.5, 0.5], ["Ge", "1c", 0.5, 0.5, 0], ["H", "1b", 0, 0, 0.5]], "relaxed_in": "r²SCAN", "before_relaxation": {"source": "a calculated one from the Open Quantum Materials Database", "space_group": "P4/mmm", "cell": {"a": 3.595, "c": 3.659}, "sites": [["Co", "1a", 0, 0, 0], ["Ni", "2e", 0, 0.5, 0.5], ["Ge", "1c", 0.5, 0.5, 0], ["H", "1b", 0, 0, 0.5]]}}, "values": {"formation_energy_eV_per_atom": -0.12, "energy_above_hull_meV_per_atom": 39, "cohesive_energy_eV_per_atom": 4.17, "band_gap_eV": 0.0, "states_at_fermi_level_per_eV_per_atom": 0.23, "unenhanced_sommerfeld_coefficient_mJ_per_K2_per_mol_of_atoms": 0.54, "density_g_per_cm3": 8.97, "volume_Å3_per_atom": 9.25, "magnetic_order": "antiferromagnetic", "kind_of_order_is_decided_in_this_method": true, "net_moment_μB_per_formula_unit": 0.0, "dimensions_of_bonding": 3, "is_polar": false, "nearest_neighbours_Å": {"Ni–H": 1.78, "Co–H": 1.83, "Co–Ge": 2.51}, "neighbours": {"Co": "2 H at 1.83 Å (180° apart), 4 Ge at 2.51 Å and 8 Ni at 2.55 Å", "Ni": "2 H at 1.78 Å (180° apart), 4 Ni at 2.51 Å, 4 Co at 2.55 Å and 4 Ge at 2.55 Å", "Ge": "4 Co at 2.51 Å and 8 Ni at 2.55 Å [cuboctahedron]", "H": "4 Ni at 1.78 Å and 2 Co at 1.83 Å [HNi₄Co₂ octahedron]"}, "shortest_distances_of_other_pairs_Å": {"Co–Co": 3.56, "Ge–Ge": 3.56}, "lowest_mixture_of_other_formulas": [{"formula": "Ni5Ge3", "space_group": "C2/c", "share_of_atoms": 0.4, "formation_energy_eV_per_atom": -0.27, "structure_is_from": "the Materials Project"}, {"formula": "Ni6Ge2H", "space_group": "Fm-3m", "share_of_atoms": 0.225, "formation_energy_eV_per_atom": -0.227, "structure_is_by_analogy": true}, {"formula": "Co", "share_of_atoms": 0.2}, {"formula": "H2", "share_of_atoms": 0.175}], "energy_above_that_mixture_meV_per_atom": 39}, "notes_on_the_results": {"notes": ["The formation energy is relative to ferromagnetic fcc Co (lower in r²SCAN than its usual form), ferromagnetic fcc Ni, diamond Ge and H₂ molecules.", "The relaxed crystal is itself among the listed phases, one from OQMD.", "It has no gap, as the valence and conduction bands overlap, by at least 0.47 eV."]}, "run_times": {"relaxation_and_ground_state": ["The learned potential PET-OMat, first guess at the structure, which DFT may not use (5 atoms): 9 s on 4 vCPUs (AMD EPYC).", "r²SCAN single point, 15 runs: from 5 s (5 atoms, 686 k-points, light settings) to 36 s (10 atoms, 10×10×10 k-mesh, spin-polarised) on 4 vCPUs, summing to 3.4 min.", "r²SCAN relaxation, 2 runs (5 atoms, 810 k-points, spin-polarised): 18 s (6 steps) and 22 s (5 steps) on 4 vCPUs (Intel Xeon).", "r²SCAN relaxation (10 atoms, 432 k-points, spin-polarised, 6 steps): 13 s on 16 vCPUs (Intel Xeon).", "r²SCAN single point with band energies, 4 runs (10 atoms, 10×10×10 k-mesh, spin-polarised): from 6 s (bands at 11 k-points) to 37 s (bands at 643 k-points) on 16 vCPUs, summing to 67 s.", "Together these used 38 vCPU-minutes."]}}